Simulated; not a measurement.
{"formula": "KWCl6", "space_group": "C2/c", "property": "a calculation that gave no result", "of": {"calculation": "magnetocrystalline anisotropy", "settings": {"functional": "r2SCAN", "self-consistent": false}}, "method": {"name": "magnetocrystalline anisotropy, for the crystal as relaxed in r²SCAN+U+rVV10 (U = 3 eV on W)", "program": "dft"}, "notes": ["The remaining notes are on the crystal's structure and ground state.", "The magnetic orders were compared without spin–orbit coupling, which is strong on W, and can change which is lowest.", "r²SCAN+U+rVV10 can choose the wrong magnetic order, or give one to a crystal that really has none.", "A U can give moments to a compound with one d electron that really has none, as it does the metal SrVO₃, and VO₂, whose ions really pair."], "caution": "The crystal's structure or ground state is in some doubt; see the notes after the results.", "structure": {"cell": {"a": 9.623, "b": 8.368, "c": 10.903, "beta": 95.78}, "sites": [["K", "4e", 0, 0.5041, 0.25], ["W", "4c", 0.25, 0.25, 0], ["Cl", "8f", 0.0285, 0.1758, 0.9199], ["Cl", "8f", 0.1813, 0.4803, 0.5101], ["Cl", "8f", 0.1899, 0.2024, 0.202]], "relaxed_in": "r²SCAN+U+rVV10 (U = 3 eV on W)", "starting_structure": "a calculated one from the Alexandria database"}, "ground_state": {"method": "r²SCAN+U+rVV10", "program": "dft", "energy_above_hull_meV_per_atom": 0, "magnetic_order": "antiferromagnetic"}, "notes_on_the_results": {"notes": ["The anisotropy is not settled, since second variation couldn't be solved, and self-consistent runs alone aren't made for an order of so low a symmetry. The finest k-mesh has 48 points, with a smearing of 0.05 eV.", "The remaining notes are on the crystal's structure and ground state.", "The crystal's relaxation moved far from the starting structure.", "The gap in r²SCAN+U+rVV10 may be too narrow, but a U on Mo or W can also open a gap in a crystal that is really a metal."]}, "run_times": {"this_calculation": ["r²SCAN single point with force-theorem magnetic anisotropy, stopped by an error (16 atoms, 30 k-points, spin-polarised): 70 s on 16 vCPUs (Intel Xeon).", "r²SCAN single point, 2 runs (16 atoms, spin-polarised): 24 s (48 k-points) and 58 s (30 k-points) on 16 vCPUs.", "pymatgen, Ewald sums of magnetic dipoles: 1 s on 4 vCPUs (Intel Xeon).", "Together these used 41 vCPU-minutes."]}}